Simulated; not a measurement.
{"formula": "YScCTe", "space_group": "P-6m2", "property": "relaxed structure and formation energy", "method": {"name": "r²SCAN", "program": "dft", "known_error": "On compounds other than oxides and halides in our tests, it missed measured formation enthalpies by 0.06 eV per atom and volumes by 1.6% on average. Its competing phases and elements may have used any of our builds. Put on one zero, their energies agreed within 0.13 meV per atom in nine of ten, but about one magnetic run in fifty ended in another state."}, "notes": ["A learned potential took the relaxation's first steps, and DFT finished it. No distortion of lower symmetry was looked for, except any that an order of spins or orbitals brings, so the crystal may be unstable against one.", "The values with spin–orbit coupling rest on a further run, with no atom moved. All the others leave it out.", "The hull is built from a list of measured and predicted phases of these elements, in the same method. Most of those were relaxed by a learned potential and then loosely by DFT, which in a few left the potential's cell as it was.", "In our tests the cohesive energies of 22 transition metals missed by 0.4 eV per atom on average, and a compound carries its elements' errors in proportion.", "The states at the Fermi level are averaged over about 0.1 eV.", "A label such as Te1 counts that element's sites, in the structure's order.", "Our list of phases has no other structure of this formula, so none was compared."], "structure": {"cell": {"a": 3.732, "c": 13.505}, "sites": [["Y", "2g", 0, 0, 0.3348], ["Sc", "2h", "1/3", "2/3", 0.1503], ["C", "2i", "2/3", "1/3", 0.2378], ["Te", "1a", 0, 0, 0], ["Te", "1d", "1/3", "2/3", 0.5]], "relaxed_in": "r²SCAN", "before_relaxation": {"source": "a calculated one from the Open Quantum Materials Database", "space_group": "P-6m2", "cell": {"a": 3.712, "c": 13.641}, "sites": [["Y", "2g", 0, 0, 0.3337], ["Sc", "2h", "1/3", "2/3", 0.1509], ["C", "2i", "2/3", "1/3", 0.2374], ["Te", "1a", 0, 0, 0], ["Te", "1d", "1/3", "2/3", 0.5]]}}, "values": {"formation_energy_eV_per_atom": -1.032, "energy_above_hull_meV_per_atom": 65, "cohesive_energy_eV_per_atom": 5.54, "band_gap_eV": 0.0, "states_at_fermi_level_per_eV_per_atom": 0.14, "unenhanced_sommerfeld_coefficient_mJ_per_K2_per_mol_of_atoms": 0.33, "density_g_per_cm3": 5.58, "volume_Å3_per_atom": 20.36, "magnetic_order": "none", "formation_energy_with_spin_orbit_eV_per_atom": -1.028, "band_gap_with_spin_orbit_eV": 0.0, "states_at_fermi_level_with_spin_orbit_per_eV_per_atom": 0.14, "dimensions_of_bonding": 3, "is_polar": false, "nearest_neighbours_Å": {"Sc–C": 2.46, "Y–C": 2.52, "Sc–Te": 2.96, "Y–Te": 3.1}, "neighbours": {"Y": "3 C at 2.52 Å, 3 Te at 3.10 Å and 3 Sc at 3.29 Å [YC₃Te₃ octahedron, angles 74 to 95°]", "Sc": "3 C at 2.46 Å, 3 Te at 2.96 Å and 3 Y at 3.29 Å [ScC₃Te₃ octahedron, angles 78 to 99°]", "C": "3 Sc at 2.46 Å and 3 Y at 2.52 Å", "Te1": "6 Sc at 2.96 Å", "Te2": "6 Y at 3.10 Å"}, "shortest_distances_of_other_pairs_Å": {"Y–Y": 3.73, "Sc–Sc": 3.73}, "lowest_mixture_of_other_formulas": [{"formula": "Sc4C3", "space_group": "I-43d", "share_of_atoms": 0.438, "formation_energy_eV_per_atom": -0.641, "structure_is_from": "the Materials Project"}, {"formula": "Y5Te6", "space_group": "C2/m", "share_of_atoms": 0.393, "formation_energy_eV_per_atom": -1.653, "structure_is_from": "Alexandria"}, {"formula": "Y2C2Te", "space_group": "Cmcm", "share_of_atoms": 0.134, "formation_energy_eV_per_atom": -0.952, "structure_is_from": "our own calculations"}, {"formula": "Y2CTe", "space_group": "P6_3/mmc", "share_of_atoms": 0.036, "formation_energy_eV_per_atom": -1.092, "structure_is_from": "OQMD"}], "energy_above_that_mixture_meV_per_atom": 65}, "notes_on_the_results": {"notes": ["Through its 3 C and 3 Te, Y shares a face with 1 Y, edges with 6 Y and 3 Sc, and corners with 6 Y (Y–Te–Y 139°) and 3 Sc. Through its 3 C and 3 Te, Sc shares a face with 1 Sc, edges with 3 Y and 6 Sc, and corners with 3 Y and 6 Sc (Sc–Te–Sc 137°).", "The formation energy is relative to hcp Y (ferromagnetic in r²SCAN, unlike the real metal; the moments lower that metal by about 40 meV per Y atom), hcp Sc (ferromagnetic in r²SCAN, unlike the real metal; the moments lower that metal by about 40 meV per Sc atom), graphite and trigonal Te.", "No lower state came from starting with parallel spins.", "Its electrons could fill whole bands, but these overlap the next by at least 0.78 eV."]}, "run_times": {"relaxation_and_ground_state": ["The learned potential PET-MAD, first guess at the structure, which DFT may not use (8 atoms): 13 s on 4 vCPUs (AMD EPYC).", "r²SCAN single point, 5 runs (8 atoms): from 10 s (300 k-points, light settings) to 17 s (300 k-points, spin-polarised, light settings) on 4 vCPUs, summing to 68 s.", "r²SCAN relaxation (8 atoms, 300 k-points, 5 steps): 17 s on 4 vCPUs (AMD EPYC).", "r²SCAN relaxation (8 atoms, 676 k-points, 5 steps): 15 s on 16 vCPUs (AMD EPYC).", "r²SCAN single point with band energies (8 atoms, 363 k-points, bands at 124 k-points): 26 s on 4 vCPUs (Intel Xeon).", "r²SCAN single point with density of states (8 atoms, 192 k-points, 1,536-point k-mesh for the density of states): 17 s on 4 vCPUs (Intel Xeon).", "r²SCAN+SOC single point with density of states (8 atoms, 192 k-points, 1,536-point k-mesh for the density of states): 19 s on 16 vCPUs (AMD EPYC).", "Together these used 18 vCPU-minutes."]}}